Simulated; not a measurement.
{"film": "amorphous In₂O₃", "defect": "one H in an oxygen vacancy", "method": "Plane-wave PAW DFT in VASP 6.6.1, with the potentials In_d, Ga_d_GW, Zn, O and H, at 450 eV, in a periodic amorphous cell of about 72 metal atoms, made self-consistent at the one k-point (¼, ¼, ¼). Each run begins with a rough one in PBEsol, which in a charged cell gives a BRMIX warning, as it starts from neutral atoms. Every run is a single point at a structure that r²SCAN relaxed in our DFT code, in a cell that a learned potential had quenched. A defect's structure is a minimum from a search about one site. It needn't be the lowest there, nor its charge the stable one. The cell has one defect for about 100 O, and a uniform background cancels any charge. Its O are matched to the perfect film's by the least movement, which also names any vacant site, and a distance from the defect is from the nearest of that site and its H. r²SCAN and LAK are meta-GGAs, and HSE06 is a screened hybrid. A shift is a core electron's binding energy, as XPS sees it, less its element's mean in the perfect cell. An initial-state shift has no hole, and is that of the depth of r²SCAN's 1s level, for the metals too. A shift with the hole comes from the cost in total energy of taking an electron from one atom's O 1s, In 3d, Ga 2p or Zn 2p shell and out of the cell, while the valence electrons relax, without spin, and the atoms and the other core electrons are held. That cost less the 1s level's depth is set against its mean over eight O, or two atoms of that metal, drawn at random from the perfect cell, and the difference is added to the initial-state shift. A defect's cell is aligned with the perfect one on the levels of the half of the atoms that lie furthest from the defect. The atoms described are any hydroxyl's O, the nearest metal to any H on metal and, where electrons are trapped, the nearby metal or pair of metals whose spheres gain most s electrons in r²SCAN. Beside an H, those must also match the metals that hold the electrons in our DFT code. If that leaves no O or no metal, the most changed one is added, which is that within 4 Å whose 1s level the defect moves most, up or down. In, Ga and Zn count as bonded to O within 2.65, 2.35 and 2.5 Å, and to H within 2.45, 2.2 and 2.25, and H to O within 1.3.", "film's_making": "The film is modelled by 7 cubic, periodic and stoichiometric cells of 180 atoms, with no surface and no hydrogen of their own. A learned potential cooled each from a melt, at 30 K/ps from 1,900 to 700 K, at no pressure. Most compositions were cooled more slowly, but those like this one then tend to crystallise. 5 more of this film's cells were dropped for beginning to crystallise. r²SCAN relaxed the cells to zero pressure, though a cube keeps a shear stress of about 1 GPa, and aged them: it put a vacancy (neutral, and +2) or a proton at each O, or a hydride beside each metal atom, relaxed, undid that and relaxed again, and kept any form that was over 0.04 eV lower with no O–O or metal–metal bond. A wider search can still find lower ones. A sputtered or ALD film isn't made so, and its structure may differ.", "known_errors": "An initial-state shift can have the wrong sign beside a defect: in our first 450 or so defects, r²SCAN's hole added 0.4 to 1.0 eV at a hydroxyl, and took 0.3 to 1.0 eV from a metal with trapped electrons, 0.2 ± 0.1 from a hydride's metal and 0.1 ± 0.2 from an O beside a vacancy. Beside a charged defect that was alone, with no free carriers, the shifts would be roughly 0.2 eV higher for each positive charge and lower for each negative one, which can be 100% of them, and that isn't added. The few drawn atoms leave the zero of the shifts with a hole unsure by about 0.04 eV, or 8% of a shift of 0.5 eV. In five defects' cells, a cutoff of 600 eV or four k-points moved r²SCAN's shifts by at most 0.01 eV, or 2% of their mean size. Between gases, such shifts were within about 5% of those of PySCF with all electrons, though each metal had only two or three gases. No larger cell was tried, and no second code has repeated a film.", "lab_check": "Against hydroxyls' measured O 1s shifts in eight crystalline hydroxides and oxyhydroxides, r²SCAN's were 14% (0.16 eV) off on average, mostly too small, which passes our bar of 25%. LAK's and HSE06's were 12% off. In amorphous InGaZnO₄, ZnGa₂O₄ and ZnAl₂O₄, seven separations of O 1s from a metal's line, less the same in that metal's own oxide, were 92% (0.23 eV) off in r²SCAN, which misses that bar, though the sources themselves scatter by 0.1 to 0.3 eV. The shifts of metal–metal bonds in GaSe and InSe had the right sign and were 33% too small, but are too few for a test. No shift at a vacancy or a hydride was checked.", "series": "XPS shifts: single H atoms in oxygen vacancies in amorphous In₂O₃", "cell": {"name": "cell 1, site 159", "atoms_with_no_defect": "In72 O108", "side_Å": 13.46, "film's_density_g/cm³": 6.77}, "charge": "+1", "hydrogen_is": "H on metal", "metals_about_the_vacant_site_in_the_perfect_film": "In3", "atoms_within_4_Å_of_the_defect_or_described_below,_by_their_numbers_in_this_cell,_xyz_in_Å": "the vacant site: -0.02 -0.30 0.10; H 179: 0.00 0.00 0.00; In 59: -1.00 0.17 -1.49; In 56: 2.08 0.48 -0.12; In 52: -0.77 -2.43 0.89; O 149: 0.29 -1.48 2.39; O 85: -1.94 -1.91 -0.74; O 109: 1.45 0.49 -2.29; O 76: 1.52 1.24 2.12; O 92: 2.77 -1.49 -0.07; O 170: 1.82 2.54 -0.49; O 88: -3.04 0.72 -1.14; O 128: -1.12 2.42 -1.99; In 47: -0.03 0.35 3.39; O 154: -0.87 3.21 0.74; O 83: -0.93 -0.37 -3.49; O 116: 0.37 -2.86 -2.60; In 16: 1.04 3.23 1.57; O 136: 0.28 -4.10 0.36; In 10: 0.94 2.70 -2.56", "atoms": [{"line": "O 1s of atom 149", "is": "the most changed O within 4 Å", "neighbours_(and_how_many_O_each_metal_has)": "In at 2.07 Å (4 O), In at 2.11 Å (5 O), In at 2.17 Å (6 O)", "from_the_defect_Å": 2.59, "in_the_perfect_film": "In at 2.09 Å (5 O), In at 2.09 Å (6 O), In at 2.11 Å (5 O)", "moved_from_there_Å": 0.19, "initial-state_shift_in_r²SCAN_eV": -0.04, "of_which_the_change_from_the_perfect_film_eV": 0.56, "shift_with_the_hole_eV": {"r²SCAN": -0.04, "LAK": -0.04, "HSE06": -0.05}}, {"line": "In 3d of atom 59", "is": "the nearest metal to an H on metal", "neighbours": "O at 2.08, 2.13, 2.31, 2.40 and 2.61 Å; H at 1.81 Å; nearest metal In at 3.22 Å", "from_the_defect_Å": 1.81, "in_the_perfect_film": "O at 2.02, 2.07, 2.11, 2.29 and 2.60 Å; nearest metal In at 3.20 Å", "moved_from_there_Å": 0.09, "initial-state_shift_in_r²SCAN_eV": 0.67, "of_which_the_change_from_the_perfect_film_eV": 0.46, "shift_with_the_hole_eV": {"r²SCAN": 0.45, "LAK": 0.46, "HSE06": 0.45}}], "other_atoms_within_4_Å": {"columns": "the atom (and its neighbours), its distance from the defect in Å, its initial-state shift in r²SCAN, and the change in that from the perfect film, in eV", "rows": ["In 56 (5 O and 1 H, was 6 O) 2.14 0.45 0.43", "In 52 (4 O, was 5 O) 2.39 0.30 0.56", "O 85 (In4) 2.64 0.09 0.45", "O 109 (In5, was In4) 2.76 0.16 0.06", "O 76 (In4) 2.89 0.32 0.35", "O 92 (In3) 3.04 -0.07 0.03", "O 170 (In4) 3.17 -0.25 0.12", "O 88 (In4) 3.32 0.38 0.14", "O 128 (In4) 3.33 0.05 0.00", "In 47 (5 O) 3.35 -0.01 0.15", "O 154 (In3) 3.41 0.05 0.15", "O 83 (In3) 3.63 -0.05 0.00", "O 116 (In3) 3.74 -0.41 -0.01", "In 16 (5 O) 3.74 -0.06 0.17", "O 136 (In3) 3.82 0.10 0.19", "In 10 (6 O) 3.84 -0.02 -0.06"]}, "initial-state_shifts_in_r²SCAN_of_the_cell's_107_O": {"mean_change_from_the_perfect_film_of_the_12_within_4_Å_eV": 0.17, "greatest_eV": {"here": 0.81, "at_the_same_sites_in_the_perfect_film": 0.79}, "number_over_+0.8_eV": {"here": 1, "at_the_same_sites_in_the_perfect_film": 0}}, "rough_addition_to_the_shifts_beside_the_defect_if_it_were_alone,_with_no_background_or_free_carriers,_as_a_point_charge_in_the_film's_calculated_static_permittivity_eV": 0.16, "mean_seconds_for_one_hole_on_16_vCPUs,_with_the_last_two_starting_from_r²SCAN's_orbitals": {"the start in PBEsol": 296, "r²SCAN": 470, "LAK": 653, "HSE06": 2707}, "run_times": ["r²SCAN ground state, with core levels and field gradients, in VASP, 2 runs (180 atoms): 620 to 775 s each on 16 vCPUs (AMD EPYC, Intel Xeon).", "single points with a core hole in r²SCAN, then LAK, then HSE06, in VASP, 2 runs (180 atoms): 3,950 to 4,309 s each on 16 vCPUs (AMD EPYC, Intel Xeon).", "LAK ground state, with core levels and field gradients, in VASP (180 atoms): 997 s on 16 vCPUs (AMD EPYC).", "HSE06 ground state, with core levels and field gradients, in VASP (180 atoms): 2,469 s on 16 vCPUs (Intel Xeon)."]}